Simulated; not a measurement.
{"material": "amorphous Si₀.₉Lu₀.₁O₁.₉₅ on Si", "family": "amorphous insulators on silicon, germanium and other cubic channels", "design": {"channel": "Si", "host": "Si", "guest": "Lu", "share": 0.1, "nitrogen": 0}, "what": "one cell of amorphous Si₀.₉Lu₀.₁O₁.₉₅", "formula": "Lu4O76Si35", "method": "Quenched from the melt with the learned potential PET-MAD, which also gave the vibrations, and relaxed with its cell in r²SCAN (our DFT code). The gap with vibrations is from one snapshot, so its difference from the gap at rest is noisy. A gap is at Γ. It passes over one filled level for every 20 anions, and up to as many empty ones that are spread over fewer than ten atoms. The optical permittivity is from r²SCAN in VASP.", "check_against_measurements": {"summary": "This method failed its check, against internal photoemission from one group on 12 channels and photoemission from seven groups on silicon. Between channels, a change in the insulator's conduction edge over the channel's valence edge was 0.68 eV off (root mean square), where 0.5 was allowed and predicting no change gives 0.70. A change of insulator was 0.69 eV off for electrons, against 0.64, and 0.87 for holes, against 0.92. Without silica, both were about twice as far off as predicting no change. Against internal photoemission, the conduction edges of insulators other than silica lay 0.5 eV too low on silicon, on average, and 0.5 eV too high on germanium. Barriers for holes were 0.7 eV too high on average, and Al₂O₃'s and HfO₂'s on silicon 0.9 to 2.3 eV too high. Nine of the alloy channels weren't compared, SiGe among them. The channel's gap, which the barrier for electrons subtracts, is unchecked, as are the density, the permittivity and the bonds.", "properties": {}}, "caveats": ["By our own rule, a cell is partly crystallised if its cations' strongest Bragg peak is over half a perfect crystal's. Glassy ones have 0.15 to 0.4 of it, and some lie between.", "The hybrid's gaps of these glasses can miss those of real films by about 2 eV either way. Silica's is 9.9 eV against a measured 8.9 (Afanas'ev and Stesmans, 2000)."], "quench_ps": 13.8, "partly_crystallised": false, "density_g_cm3": 2.814, "optical_permittivity_zz": 2.243, "gap_ev": {"r2scan": 5.191, "hse06": 6.348, "dielectric_dependent_pbe0": 9.095, "dielectric_dependent_pbe0_with_vibrations": 8.825}, "cations": {"Lu": {"anions_around": 5.25, "median_bond_angstrom": 2.145}, "Si": {"anions_around": 4.0, "median_bond_angstrom": 1.618}}, "largest_force_left_ev_angstrom": 0.07, "structure_from_learned_potential": {"lattice_angstrom": [[11.948, 0.0, 0.0], [0.0, 11.948, 0.0], [0.0, 0.0, 11.948]], "sites_fractional": [["O", 0.5819, 0.2491, 0.1378], ["O", 0.1896, 0.4916, 0.7623], ["O", 0.6738, 0.7353, 0.72], ["O", 0.1958, 0.8965, 0.4059], ["Si", 0.0227, 0.1175, 0.5962], ["O", 0.1389, 0.3275, 0.4431], ["O", 0.6609, 0.7922, 0.5016], ["Si", 0.1367, 0.0639, 0.1456], ["Si", 0.9401, 0.5207, 0.8988], ["Si", 0.1385, 0.5305, 0.2365], ["O", 0.155, 0.9368, 0.8399], ["Si", 0.8023, 0.0376, 0.7203], ["Si", 0.2446, 0.6111, 0.4649], ["O", 0.4351, 0.0936, 0.1017], ["Si", 0.637, 0.2392, 0.7875], ["O", 0.3127, 0.7123, 0.4083], ["Si", 0.589, 0.7536, 0.6188], ["Si", 0.6835, 0.4659, 0.8883], ["Si", 0.0563, 0.4764, 0.7445], ["Si", 0.1838, 0.9813, 0.7124], ["O", 0.1302, 0.8833, 0.6307], ["O", 0.7317, 0.1503, 0.7447], ["O", 0.82, 0.3642, 0.2155], ["O", 0.7414, 0.9413, 0.6465], ["Si", 0.1764, 0.7561, 0.6482], ["Si", 0.2567, 0.6666, 0.0269], ["O", 0.7715, 0.2792, 0.0166], ["O", 0.7435, 0.8081, 0.291], ["O", 0.5125, 0.4273, 0.6084], ["O", 0.318, 0.1558, 0.9267], ["O", 0.3696, 0.7359, 0.0376], ["Lu", 0.3026, 0.2749, 0.4382], ["O", 0.958, 0.798, 0.2634], ["O", 0.3594, 0.3744, 0.8644], ["O", 0.1362, 0.73, 0.776], ["O", 0.009, 0.569, 0.239], ["Si", 0.4623, 0.8274, 0.9971], ["Si", 0.3479, 0.0502, 0.0096], ["O", 0.9814, 0.5923, 0.0041], ["O", 0.0623, 0.0588, 0.4803], ["O", 0.4908, 0.2372, 0.4888], ["O", 0.4006, 0.9396, 0.9505], ["O", 0.1509, 0.663, 0.5528], ["O", 0.5435, 0.7528, 0.3129], ["Si", 0.8635, 0.289, 0.1152], ["O", 0.1944, 0.628, 0.1463], ["O", 0.1434, 0.0558, 0.2778], ["O", 0.8309, 0.9767, 0.8376], ["O", 0.0276, 0.994, 0.1049], ["O", 0.0462, 0.4409, 0.6176], ["O", 0.2363, 0.0081, 0.0746], ["Si", 0.0278, 0.3565, 0.512], ["Si", 0.4504, 0.2168, 0.1587], ["O", 0.1324, 0.1958, 0.1248], ["O", 0.332, 0.3018, 0.6099], ["O", 0.9172, 0.0583, 0.6547], ["O", 0.5181, 0.6453, 0.5849], ["O", 0.2837, 0.0982, 0.4423], ["O", 0.6295, 0.5878, 0.8648], ["O", 0.187, 0.3361, 0.9775], ["Lu", 0.855, 0.4958, 0.3183], ["Si", 0.4657, 0.2962, 0.608], ["O", 0.681, 0.3699, 0.7905], ["Lu", 0.4881, 0.0789, 0.4078], ["O", 0.3977, 0.9048, 0.4836], ["O", 0.4129, 0.2157, 0.2865], ["O", 0.319, 0.9813, 0.686], ["O", 0.3696, 0.8678, 0.2647], ["O", 0.9735, 0.5835, 0.7781], ["O", 0.2802, 0.5663, 0.9431], ["O", 0.9807, 0.3434, 0.0697], ["O", 0.8599, 0.9935, 0.2594], ["O", 0.8447, 0.9006, 0.452], ["Si", 0.8975, 0.0241, 0.1349], ["Si", 0.3173, 0.8433, 0.3859], ["Si", 0.1117, 0.3229, 0.0884], ["Si", 0.5071, 0.8664, 0.2399], ["O", 0.3344, 0.5338, 0.5298], ["O", 0.8884, 0.1566, 0.1332], ["Si", 0.6535, 0.7196, 0.8534], ["Si", 0.1037, 0.8159, 0.8767], ["O", 0.6103, 0.4168, 0.992], ["Si", 0.8468, 0.8805, 0.9281], ["O", 0.1939, 0.5429, 0.3592], ["Si", 0.6663, 0.7246, 0.3624], ["O", 0.9748, 0.8269, 0.9221], ["O", 0.5526, 0.983, 0.2781], ["O", 0.5418, 0.7821, 0.8979], ["Si", 0.3051, 0.4943, 0.8286], ["Si", 0.4389, 0.5387, 0.619], ["O", 0.511, 0.8585, 0.6564], ["Si", 0.8607, 0.8721, 0.3176], ["O", 0.8103, 0.4945, 0.9189], ["O", 0.8314, 0.9398, 0.0491], ["O", 0.9304, 0.4124, 0.4394], ["O", 0.3128, 0.7687, 0.6436], ["O", 0.762, 0.7746, 0.9161], ["O", 0.1594, 0.4085, 0.1847], ["O", 0.1592, 0.7597, 0.9904], ["Si", 0.7262, 0.93, 0.5126], ["O", 0.1275, 0.0989, 0.6843], ["O", 0.0063, 0.4063, 0.8529], ["O", 0.5346, 0.8461, 0.1085], ["Si", 0.3136, 0.2894, 0.96], ["Si", 0.6371, 0.286, 0.0208], ["Lu", 0.0172, 0.7127, 0.1211], ["O", 0.3792, 0.303, 0.0782], ["O", 0.6431, 0.0228, 0.4742], ["O", 0.9854, 0.2429, 0.5761], ["Si", 0.1717, 0.0317, 0.4061], ["O", 0.5967, 0.209, 0.9149], ["O", 0.3942, 0.5563, 0.7466], ["O", 0.7174, 0.6034, 0.3696], ["O", 0.5305, 0.2292, 0.7069], ["Si", 0.384, 0.882, 0.62]]}, "structure_after_r2scan": {"lattice_angstrom": [[12.122, 0.15, 0.559], [0.15, 11.928, -0.552], [0.559, -0.552, 11.882]], "sites_fractional": [["O", 0.5504, 0.2784, 0.1331], ["O", 0.1856, 0.478, 0.7514], ["O", 0.6731, 0.7233, 0.7017], ["O", 0.2135, 0.8904, 0.3946], ["Si", 0.0275, 0.1122, 0.6104], ["O", 0.1421, 0.3311, 0.4709], ["O", 0.667, 0.7896, 0.4986], ["Si", 0.123, 0.066, 0.1485], ["Si", 0.931, 0.5291, 0.9273], ["Si", 0.143, 0.534, 0.2299], ["O", 0.1472, 0.9295, 0.8475], ["Si", 0.8056, 0.0357, 0.7289], ["Si", 0.2661, 0.5985, 0.4444], ["O", 0.3934, 0.1324, 0.1351], ["Si", 0.6431, 0.2501, 0.7795], ["O", 0.3333, 0.7014, 0.3949], ["Si", 0.5886, 0.7428, 0.6106], ["Si", 0.6843, 0.4767, 0.8914], ["Si", 0.0518, 0.4817, 0.7616], ["Si", 0.1772, 0.9745, 0.7225], ["O", 0.1368, 0.8733, 0.6323], ["O", 0.7423, 0.1561, 0.7495], ["O", 0.814, 0.3627, 0.2285], ["O", 0.7315, 0.9448, 0.6614], ["Si", 0.1859, 0.7468, 0.6423], ["Si", 0.2488, 0.6725, 0.016], ["O", 0.7523, 0.2902, 0.0248], ["O", 0.7865, 0.7886, 0.2928], ["O", 0.5341, 0.4203, 0.5711], ["O", 0.3435, 0.1515, 0.9262], ["O", 0.3528, 0.7509, 0.0272], ["Lu", 0.3052, 0.2806, 0.4488], ["O", 0.9899, 0.8385, 0.287], ["O", 0.3453, 0.3658, 0.8503], ["O", 0.143, 0.7197, 0.7692], ["O", 0.0184, 0.5842, 0.2674], ["Si", 0.4616, 0.8255, 0.9981], ["Si", 0.3486, 0.0652, 0.0249], ["O", 0.9539, 0.5957, 0.0442], ["O", 0.0832, 0.0574, 0.489], ["O", 0.5, 0.2176, 0.4672], ["O", 0.4245, 0.9535, 0.985], ["O", 0.1681, 0.6512, 0.5409], ["O", 0.5816, 0.7426, 0.2977], ["Si", 0.844, 0.2845, 0.1146], ["O", 0.1916, 0.6309, 0.1391], ["O", 0.1436, 0.0414, 0.274], ["O", 0.8283, 0.9827, 0.8451], ["O", 0.0161, 0.9995, 0.1071], ["O", 0.0152, 0.4503, 0.6388], ["O", 0.2262, 0.0206, 0.06], ["Si", 0.0205, 0.3513, 0.534], ["Si", 0.417, 0.2676, 0.1619], ["O", 0.1058, 0.2, 0.1516], ["O", 0.3574, 0.3112, 0.6158], ["O", 0.9213, 0.0443, 0.6542], ["O", 0.5209, 0.6369, 0.5683], ["O", 0.2971, 0.0949, 0.4162], ["O", 0.6356, 0.5929, 0.857], ["O", 0.1742, 0.2952, 0.9678], ["Lu", 0.8716, 0.4833, 0.3373], ["Si", 0.4888, 0.2923, 0.5888], ["O", 0.6917, 0.3769, 0.7881], ["Lu", 0.4909, 0.0517, 0.4023], ["O", 0.4011, 0.8966, 0.4889], ["O", 0.3733, 0.311, 0.2866], ["O", 0.313, 0.9769, 0.6965], ["O", 0.4048, 0.8636, 0.2724], ["O", 0.9786, 0.5964, 0.8172], ["O", 0.2766, 0.5691, 0.9241], ["O", 0.9649, 0.3228, 0.061], ["O", 0.8443, 0.9996, 0.2645], ["O", 0.8326, 0.9245, 0.4607], ["Si", 0.8825, 0.0233, 0.1367], ["Si", 0.3343, 0.8334, 0.3852], ["Si", 0.0925, 0.3089, 0.0828], ["Si", 0.5388, 0.8474, 0.2294], ["O", 0.3521, 0.5187, 0.5007], ["O", 0.8533, 0.1509, 0.1257], ["Si", 0.6514, 0.7222, 0.8384], ["Si", 0.0966, 0.8084, 0.8759], ["O", 0.6019, 0.4378, 0.9948], ["Si", 0.8406, 0.8801, 0.9219], ["O", 0.2158, 0.5338, 0.3362], ["Si", 0.6926, 0.7188, 0.3582], ["O", 0.9652, 0.8232, 0.9039], ["O", 0.5872, 0.9659, 0.263], ["O", 0.5322, 0.7826, 0.8803], ["Si", 0.3006, 0.4823, 0.8077], ["Si", 0.4478, 0.5257, 0.5924], ["O", 0.5084, 0.8509, 0.6576], ["Si", 0.8702, 0.89, 0.3279], ["O", 0.8023, 0.5037, 0.9338], ["O", 0.8244, 0.9312, 0.0531], ["O", 0.9313, 0.3889, 0.4527], ["O", 0.3197, 0.7599, 0.6371], ["O", 0.7522, 0.7835, 0.8971], ["O", 0.1362, 0.4141, 0.1621], ["O", 0.1421, 0.7556, 0.9896], ["Si", 0.7119, 0.9316, 0.5293], ["O", 0.1191, 0.0917, 0.7022], ["O", 0.0052, 0.4152, 0.8711], ["O", 0.5434, 0.8103, 0.0954], ["Si", 0.3085, 0.2858, 0.949], ["Si", 0.6207, 0.3069, 0.0195], ["Lu", 0.0171, 0.7169, 0.1505], ["O", 0.3597, 0.3321, 0.0649], ["O", 0.6155, 0.0078, 0.499], ["O", 0.9896, 0.2392, 0.6013], ["Si", 0.1856, 0.0258, 0.395], ["O", 0.5865, 0.2314, 0.9064], ["O", 0.3908, 0.539, 0.7224], ["O", 0.7333, 0.5972, 0.3764], ["O", 0.5572, 0.2392, 0.6841], ["Si", 0.3857, 0.8751, 0.6245]]}, "run_times": ["r²SCAN and HSE06 on the channel's crystal in our DFT code (8 atoms): 26 s on 16 vCPUs (Intel Xeon).", "melt, quench and vibrations of the glass with PET-MAD, 6 runs (115 atoms): 2,272 to 2,447 s each on 4 vCPUs (AMD EPYC).", "r²SCAN relaxation of the glass in our DFT code, 6 runs (115 atoms): 280 to 426 s each on 16 vCPUs (AMD EPYC, Intel Xeon).", "levels of the glass in our DFT code, once with HSE06 and twice with dielectric-dependent PBE0, 6 runs (115 atoms): 407 to 612 s each on 16 vCPUs (AMD EPYC, Intel Xeon).", "melt and quench of the insulator on the channel with PET-MAD, 10 runs (228 atoms): 899 to 1,506 s each on 16 vCPUs (AMD EPYC, Intel Xeon).", "r²SCAN relaxation of the stack in our DFT code, 10 runs (228 atoms): 119 to 189 s each on 16 vCPUs (AMD EPYC, Intel Xeon)."]}